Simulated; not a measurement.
{"formula": "NaLi2PdCl6", "space_group": "P1", "property": "orbital make-up of the electronic states", "method": {"name": "r²SCAN, with Löwdin's projections of the states", "program": "our DFT code", "known_error": "In our tests on 61 crystals, our DFT code and VASP agreed within 0.05 eV on a centre and 1 point on a share nine times in ten, but another choice of orbitals often changes a share by 10 to 60% of itself, and typically moves a centre by 0.1 eV, or by 0.3 for an early metal's d and 0.7 for a metal's p."}, "notes": ["Our DFT code projects the states on free atoms' orbitals, made orthogonal by Löwdin's method, and our own script averages over energy, so counts and shares are approximate.", "A shell's centre is the mean energy of the middle 80% of its filled states, over all its element's atoms, and its marks are the means around their 10% and 90% points. Its count includes its share of the bonds, so a formally empty shell has one too.", "Energies are from the valence-band top, and states are counted down to −12 eV, or −17 for Cl 3p. A shell may have gaps between its marks, so its centre is a mean and needn't be a level. Weight in a distant band can pull a mark far out, and the centre too.", "The shares of the highest filled and the lowest empty state are means over any states that are degenerate with them. Those within 0.3 eV can differ, since a flatter band nearby can outweigh that state.", "The rest of the states lies in shells that aren't named, such as most elements' outer s, or in no orbital, as between the atoms. Most metals' empty p shells aren't projected on, so their neighbours' counts and shares take in part of that weight.", "The remaining notes are on the crystal's structure and ground state.", "r²SCAN can choose the wrong magnetic order, or give one to a crystal that really has none."], "caution": "The crystal's structure or ground state is in some doubt; see the notes after the results.", "values": {"filled_shells": {"Pd 4d": {"electrons_per_atom": 8.4, "centre_eV": -3.23, "lower_mark_eV": -5.0, "upper_mark_eV": -1.0}, "Cl 3p": {"electrons_per_atom": 5.5, "centre_eV": -2.43, "lower_mark_eV": -4.4, "upper_mark_eV": -1.2}}, "shares_within_0.3_eV_of_the_valence_band_top_percent": {"Cl 3p": 63, "Pd 4d": 33, "the rest": 3}, "shares_within_0.3_eV_of_the_conduction_band_bottom_percent": {"Cl 3p": 53, "Pd 4d": 43, "the rest": 5}, "shares_of_the_highest_filled_state_percent": {"Cl 3p": 65, "Pd 4d": 32, "the rest": 3}, "shares_of_the_lowest_empty_state_percent": {"Cl 3p": 56, "Pd 4d": 38, "the rest": 6}, "other_spins_edge_below_the_valence_band_top_eV": 0.84, "other_spins_edge_above_the_conduction_band_bottom_eV": 0.14, "top_and_bottom_have_opposite_spins": false}, "structure": {"cell": {"a": 6.345, "b": 6.342, "c": 6.89, "alpha": 65.6, "beta": 62.57, "gamma": 62.5}, "sites": [["Na", "1a", 0, 0, 0], ["Li", "1a", 0.2965, 0.2757, 0.1189], ["Li", "1a", 0.8233, 0.8131, 0.5762], ["Pd", "1a", 0.4871, 0.4897, 0.5396], ["Cl", "1a", 0.0982, 0.4336, 0.7797], ["Cl", "1a", 0.2202, 0.8882, 0.3121], ["Cl", "1a", 0.4351, 0.692, 0.7833], ["Cl", "1a", 0.5627, 0.2477, 0.3155], ["Cl", "1a", 0.6795, 0.0912, 0.8049], ["Cl", "1a", 0.8693, 0.5702, 0.316]], "relaxed_in": "r²SCAN", "starting_structure": "a calculated one from the Alexandria database"}, "ground_state": {"method": "r²SCAN", "program": "our DFT code", "energy_above_hull_meV_per_atom": 48, "magnetic_order": "ferromagnetic", "kind_of_order_is_decided_in_this_method": false}, "notes_on_the_results": {"notes": ["The remaining notes are on the crystal's structure and ground state.", "The magnetic order is undecided, since the lowest states are too close to rank with confidence.", "The gap depends on the order: in r²SCAN and on the same k-points, another state, with opposed spins and no net moment, has a gap that is 0.07 eV wider.", "Without a U, the gap in r²SCAN of a compound with moments on an open d shell can be several times too narrow."]}, "run_times": {"this_property": ["Our DFT code, r²SCAN single point with density of states (10 atoms, 180 k-points, 1,200-point k-mesh for the density of states, spin-polarised): 3.5 min on 16 vCPUs (Intel Xeon)."]}}